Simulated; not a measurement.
{"formula": "ZrTi3Fe2", "space_group": "P4/mmm", "property": "magnetic ground state among collinear orders", "method": {"name": "r²SCAN", "program": "dft", "known_error": "On metals of V to Ni other than oxides and halides in our tests, it told rightly whether a magnet has a net moment or is an antiferromagnet in 82 of 96, made strong magnets' net moments 14% too large on average, and gave moments to 13 of 22 that have no magnetic order. Its competing phases and elements may have used any of our builds. Put on one zero, their energies agreed within 0.13 meV per atom in nine of ten, but about one magnetic run in fifty ended in another state."}, "notes": ["The moments are spins alone, and a site's is that within a sphere whose radius is about 0.4 of its atom's shortest bond.", "A label such as Ti1 counts that element's sites, in the structure's order.", "Moments that are too large can reverse the polarisation's sign, as they do in iron.", "r²SCAN puts the magnetic metals Cr, Fe and Co too low in energy beside many of their compounds, so one that has been made can seem unstable, most of all where that element is among its competing phases.", "In our tests r²SCAN made most magnetic metals' net moments too large, a few by over half. A weak moment can be several times too large, and even a large one may not be real."], "caution": "Some of these results are doubtful; see the notes after them.", "structure": {"cell": {"a": 3.036, "c": 10.119}, "sites": [["Zr", "1a", 0, 0, 0], ["Ti", "1d", 0.5, 0.5, 0.5], ["Ti", "2h", 0.5, 0.5, 0.2149], ["Fe", "2g", 0, 0, 0.3521]], "relaxed_in": "r²SCAN", "starting_structure": "a calculated one from the Alexandria database"}, "values": {"magnetic_order": "ferrimagnetic", "kind_of_order_is_decided_in_this_method": true, "net_moment_μB_per_formula_unit": 0.39, "magnetisation_T": 0.048, "site_moments_μB": {"Ti1": -0.74, "Ti2": -0.52, "Fe": 1.54}, "spin_polarisation_at_fermi_level_percent": -1, "list_of_orders": [{"order": "the ground state's order (spins opposed in all of the Fe–Ti1 pairs at 2.62 Å, none of the Fe–Fe pairs at 2.99 Å, none at 3.04 Å and none at 7.13 Å)", "energy_meV_per_magnetic_atom": 0}, {"order": "spins opposed in all of the Fe–Ti1 pairs at 2.62 Å, none of the Fe–Fe pairs at 2.99 Å, none at 3.04 Å and all at 7.13 Å", "energy_meV_per_magnetic_atom": 11.9}, {"order": "spins opposed in all of the Fe–Fe pairs at 2.99 Å, none at 3.04 Å and all at 7.13 Å (no moment on Ti)", "energy_meV_per_magnetic_atom": 46}]}, "ground_state": {"method": "r²SCAN", "program": "dft", "energy_above_hull_meV_per_atom": 58}, "notes_on_the_results": {"notes": ["By their coarse meshes of k-points, the list's energies can be several meV off.", "The polarisation is averaged over about 0.1 eV, and is negative since it favours the minority spin.", "This is the lowest state found from 20 collinear starts. The list's distances and energies, per Fe, are from rougher runs with fewer k-points, on the structure relaxed from parallel spins. Some spins of a parallel start turned over by themselves, so there is no relaxed parallel state to compare with. The list leaves out further states, from +57 up."]}}